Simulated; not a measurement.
{"formula": "Fe6O5F7", "space_group": "C2", "property": "orbital make-up of the electronic states", "method": {"name": "r²SCAN+U (U = 2.5 eV on Fe), with Löwdin's projections of the states", "program": "our DFT code", "known_error": "In our tests on eleven compounds of Cr to Ni, VASP's U, which acts on other orbitals than our DFT code's, gave the d states 1 to 9 points more of the valence edge, in one made the lowest empty state another band's, and moved the d states' centre up by up to 0.4 eV and the anion's p down by up to 0.6 in the five where those were compared, while another choice of orbitals often changes a share by 10 to 60% of itself."}, "notes": ["Our DFT code projects the states on free atoms' orbitals, made orthogonal by Löwdin's method, and our own script averages over energy, so counts and shares are approximate.", "A shell's centre is the mean energy of the middle 80% of its filled states, over all its element's atoms, and its marks are the means around their 10% and 90% points. Its count includes its share of the bonds, so a formally empty shell has one too.", "What a shell has below the lowest energy that is counted, as in the 2s bands of N, O and F, is left out, so its count can be short.", "Energies are from the valence-band top, and states are counted down to −12 eV. A shell may have gaps between its marks, so its centre is a mean and needn't be a level. Weight in a distant band can pull a mark far out, and the centre too.", "The U lowers the filled states of the shell that it acts on and raises the empty ones, so these figures depend on its size.", "The shares of the highest filled and the lowest empty state are means over any states that are degenerate with them. Those within 0.3 eV can differ, since a flatter band nearby can outweigh that state.", "The rest of the states lies in shells that aren't named, such as most elements' outer s, or in no orbital, as between the atoms. Most metals' empty p shells aren't projected on, so their neighbours' counts and shares take in part of that weight.", "The remaining notes are on the crystal's structure and ground state.", "In our tests on five chlorides and bromides, the gap in r²SCAN with a U was up to 1.5 eV too narrow. We have tested no fluoride, whose gap may be several eV too narrow.", "r²SCAN+U can choose the wrong magnetic order, or give one to a crystal that really has none."], "caution": "The crystal's structure or ground state is in some doubt; see the notes after the results.", "values": {"filled_shells": {"Fe 3d": {"electrons_per_atom": 5.7, "centre_eV": -6.28, "lower_mark_eV": -8.5, "upper_mark_eV": -2.1}, "O 2p": {"electrons_per_atom": 5.2, "centre_eV": -3.59, "lower_mark_eV": -7.0, "upper_mark_eV": -1.8}, "F 2p": {"electrons_per_atom": 5.7, "centre_eV": -5.71, "lower_mark_eV": -7.9, "upper_mark_eV": -3.8}}, "shares_within_0.3_eV_of_the_valence_band_top_percent": {"Fe 3d": 96, "F 2p": 3, "the rest": 1}, "shares_within_0.3_eV_of_the_conduction_band_bottom_percent": {"Fe 3d": 92, "O 2p": 4, "F 2p": 3, "the rest": 1}, "shares_of_the_highest_filled_state_percent": {"Fe 3d": 95, "F 2p": 4, "the rest": 1}, "shares_of_the_lowest_empty_state_percent": {"Fe 3d": 93, "F 2p": 3, "O 2p": 3, "the rest": 1}, "other_spins_edge_below_the_valence_band_top_eV": 0.84, "other_spins_edge_above_the_conduction_band_bottom_eV": 0.07, "top_and_bottom_have_opposite_spins": false}, "structure": {"cell": {"a": 6.475, "b": 6.797, "c": 9.166, "beta": 90.49}, "sites": [["Fe", "2a", 0, 0, 0], ["Fe", "2b", 0, 0.5337, 0.5], ["Fe", "4c", 0.0122, 0.0385, 0.6548], ["Fe", "4c", 0.0347, 0.544, 0.1591], ["O", "2a", 0, 0.7243, 0], ["O", "4c", 0.1808, 0.034, 0.8352], ["O", "4c", 0.1994, 0.0374, 0.4964], ["F", "2a", 0, 0.3348, 0], ["F", "4c", 0.0078, 0.3348, 0.3156], ["F", "4c", 0.0069, 0.7384, 0.3193], ["F", "4c", 0.2138, 0.0288, 0.1651]], "relaxed_in": "r²SCAN+U (U = 2.5 eV on Fe)", "starting_structure": "a calculated one from the Materials Project"}, "ground_state": {"method": "r²SCAN+U", "program": "our DFT code", "energy_above_hull_meV_per_atom": 34, "magnetic_order": "ferrimagnetic"}, "notes_on_the_results": {"notes": ["The remaining notes are on the crystal's structure and ground state.", "The electrons with a U may settle in several states, and this is the lowest that a search found in this cell."]}, "run_times": {"this_property": ["Our DFT code, r²SCAN+U single point with density of states (18 atoms, 108 k-points, 864-point k-mesh for the density of states, spin-polarised): 2.1 min on 16 vCPUs (AMD EPYC)."]}}